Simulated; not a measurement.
{"series": "Core levels after a step on AlN(10-10), with one OH on each top Al and one H on each top N: M(NMe₂)₄ binds at O–H and loses NMe₂ as HNMe₂", "what_changes": "the central atom M", "about": "These values are gathered from the members' own records, and the series may have further members that aren't given here. A pair of members is compared in the methods that have both. The methods disagree on it if two put it in opposite orders, each by more than any stated margin, and it's otherwise too close to tell if one is within that margin. Signs are counted likewise. A percentage is null where the mean size is within the margin. Agreement between methods doesn't show that they're right.", "quantities": [{"quantity": "N 1s binding energy from the clean face's vacuum level, in eV", "methods_and_checks": ["Plane-wave PAW DFT in VASP 6.6.1, as the difference of total energies with and without a core hole, corrected on a surface for the hole's periodic images. Each functional takes the same structure, which r²SCAN+rVV10 in our DFT code relaxed, mostly from a learned potential's proposal. Each element's binding energies are tied to one measured line, so the functionals' agreement on their size shows little, and it's their changes between members that test them. The runs have a frozen core, and on our test molecules r²SCAN's 2p shifts of Al, Si, P and S were on average 6 to 7% larger than all-electron PySCF's, by up to 0.6 eV, and some metals' were off by as large a share or more. A small shift whose initial- and final-state parts nearly cancel can be off by a larger one. A member with unlike atoms of an element gives the sort that its note names. Unless the quantity names an element, that atom can be of another element from one member to the next, as the one that binds comes first. Outside metals each face has its own zero, its vacuum level, so a change of binding energy between faces includes that of their potentials, and spectra wouldn't show it as it stands. Members can differ in their site and coverage, and their own records have the known errors."], "members": [{"member": "Hf", "note": "1s of N in C6H18HfN3, bonded to 2 C and Hf; its sort is unchecked against measurements", "r²SCAN": 401.86, "HSE06": 401.91, "PBEsol": 401.98}, {"member": "Ti", "note": "1s of N in C6H18N3Ti, bonded to 2 C and Ti; its own record has a doubt; its sort is unchecked against measurements", "r²SCAN": 402.84, "HSE06": 402.91, "PBEsol": 402.94}], "agreement": {"margin": 0.1, "all methods": {"on_each_member's_sign": {"agree": 2, "disagree": 0}, "on_each_pair's_order": {"agree": 1, "disagree": 0}}, "HSE06 against r²SCAN": {"on_each_member's_sign": {"agree": 2, "disagree": 0}, "on_each_pair's_order": {"agree": 1, "disagree": 0}, "mean_difference": 0.06, "mean_absolute_difference_as_percent_of_the_mean_size": 0.0, "mean_absolute_difference_in_changes_between_members_as_percent_of_their_mean_size": 2.0}, "PBEsol against r²SCAN": {"on_each_member's_sign": {"agree": 2, "disagree": 0}, "on_each_pair's_order": {"agree": 1, "disagree": 0}, "mean_difference": 0.11, "mean_absolute_difference_as_percent_of_the_mean_size": 0.0, "mean_absolute_difference_in_changes_between_members_as_percent_of_their_mean_size": 2.0}}}, {"quantity": "C 1s binding energy from the clean face's vacuum level, in eV", "methods_and_checks": ["Plane-wave PAW DFT in VASP 6.6.1, as the difference of total energies with and without a core hole, corrected on a surface for the hole's periodic images. Each functional takes the same structure, which r²SCAN+rVV10 in our DFT code relaxed, mostly from a learned potential's proposal. Each element's binding energies are tied to one measured line, so the functionals' agreement on their size shows little, and it's their changes between members that test them. The runs have a frozen core, and on our test molecules r²SCAN's 2p shifts of Al, Si, P and S were on average 6 to 7% larger than all-electron PySCF's, by up to 0.6 eV, and some metals' were off by as large a share or more. A small shift whose initial- and final-state parts nearly cancel can be off by a larger one. A member with unlike atoms of an element gives the sort that its note names. Unless the quantity names an element, that atom can be of another element from one member to the next, as the one that binds comes first. Outside metals each face has its own zero, its vacuum level, so a change of binding energy between faces includes that of their potentials, and spectra wouldn't show it as it stands. Members can differ in their site and coverage, and their own records have the known errors."], "members": [{"member": "Hf", "note": "1s of C in C6H18HfN3, bonded to 3 H and N; its sort is unchecked against measurements", "r²SCAN": 289.82, "HSE06": 289.84, "PBEsol": 289.75}, {"member": "Ti", "note": "1s of C in C6H18N3Ti, bonded to 3 H and N; its own record has a doubt; its sort is unchecked against measurements", "r²SCAN": 290.66, "HSE06": 290.7, "PBEsol": 290.57}], "agreement": {"margin": 0.1, "all methods": {"on_each_member's_sign": {"agree": 2, "disagree": 0}, "on_each_pair's_order": {"agree": 1, "disagree": 0}}, "HSE06 against r²SCAN": {"on_each_member's_sign": {"agree": 2, "disagree": 0}, "on_each_pair's_order": {"agree": 1, "disagree": 0}, "mean_difference": 0.03, "mean_absolute_difference_as_percent_of_the_mean_size": 0.0, "mean_absolute_difference_in_changes_between_members_as_percent_of_their_mean_size": 2.4}, "PBEsol against r²SCAN": {"on_each_member's_sign": {"agree": 2, "disagree": 0}, "on_each_pair's_order": {"agree": 1, "disagree": 0}, "mean_difference": -0.08, "mean_absolute_difference_as_percent_of_the_mean_size": 0.0, "mean_absolute_difference_in_changes_between_members_as_percent_of_their_mean_size": 2.4}}}]}